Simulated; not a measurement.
{"formula": "La2RhCu4Ga3", "space_group": "P-4m2", "property": "relaxed structure and formation energy", "method": {"name": "r²SCAN", "program": "dft", "known_error": "On alloys and other crystals with few anions or none in our tests, it missed measured formation enthalpies by 0.05 eV per atom and volumes by 1.5% on average. Its competing phases and elements may have used any of our builds. Put on one zero, their energies agreed within 0.13 meV per atom in nine of ten, but about one magnetic run in fifty ended in another state."}, "notes": ["A learned potential took the relaxation's first steps, and DFT finished it. No distortion of lower symmetry was looked for, except any that an order of spins or orbitals brings, so the crystal may be unstable against one.", "The hull is built from a list of measured and predicted phases of these elements, in the same method. Most of those were relaxed by a learned potential and then loosely by DFT, which in a few left the potential's cell as it was.", "In our tests the cohesive energies of 22 transition metals missed by 0.4 eV per atom on average, and a compound carries its elements' errors in proportion.", "The states at the Fermi level are averaged over about 0.1 eV.", "A label such as Cu1 counts that element's sites, in the structure's order.", "The formation energy is relative to double hcp La, fcc Rh, fcc Cu and α-Ga.", "Our list of phases has no other structure of this formula, so none was compared."], "structure": {"cell": {"a": 4.192, "c": 10.27}, "sites": [["La", "2g", 0, 0.5, 0.244], ["Rh", "1a", 0, 0, 0], ["Cu", "1c", 0.5, 0.5, 0.5], ["Cu", "1d", 0, 0, 0.5], ["Cu", "2g", 0, 0.5, 0.863], ["Ga", "1b", 0.5, 0.5, 0], ["Ga", "2g", 0, 0.5, 0.6222]], "relaxed_in": "r²SCAN", "before_relaxation": {"source": "a calculated one from the Alexandria database", "space_group": "P-4m2", "cell": {"a": 4.191, "c": 10.496}, "sites": [["La", "2g", 0, 0.5, 0.2438], ["Rh", "1a", 0, 0, 0], ["Cu", "1c", 0.5, 0.5, 0.5], ["Cu", "1d", 0, 0, 0.5], ["Cu", "2g", 0, 0.5, 0.8611], ["Ga", "1b", 0.5, 0.5, 0], ["Ga", "2g", 0, 0.5, 0.6246]]}}, "values": {"formation_energy_eV_per_atom": -0.418, "energy_above_hull_meV_per_atom": 101, "cohesive_energy_eV_per_atom": 4.16, "band_gap_eV": 0.0, "states_at_fermi_level_per_eV_per_atom": 0.59, "unenhanced_sommerfeld_coefficient_mJ_per_K2_per_mol_of_atoms": 1.38, "density_g_per_cm3": 7.77, "volume_Å3_per_atom": 18.04, "magnetic_order": "none", "dimensions_of_bonding": 3, "is_polar": false, "nearest_neighbours_Å": {"Cu–Ga": 2.44, "Rh–Cu": 2.52, "La–Cu": 3.16}, "neighbours": {"La": "8 Cu (4 at 3.16 and 4 at 3.36 Å), 2 Rh at 3.27 Å and 6 Ga at 3.27 Å", "Rh": "4 Cu at 2.52 Å, 4 Ga at 2.96 Å and 4 La at 3.27 Å [distorted cuboctahedron]", "Cu1 and Cu2": "4 Ga at 2.44 Å, 4 Cu at 2.96 Å and 4 La at 3.36 Å [distorted cuboctahedron]", "Cu3": "3 Ga (1 at 2.47 and 2 at 2.52 Å), 2 Rh at 2.52 Å and 4 La at 3.16 Å", "Ga1": "4 Cu at 2.52 Å, 4 Rh at 2.96 Å and 4 La at 3.27 Å [distorted cuboctahedron]", "Ga2": "5 Cu (4 at 2.44 and 1 at 2.47 Å) and 4 La at 3.27 Å"}, "shortest_distances_of_other_pairs_Å": {"Ga–Ga": 3.88}, "lowest_mixture_of_other_formulas": [{"formula": "LaCu13", "space_group": "Fm-3c", "share_of_atoms": 0.431, "formation_energy_eV_per_atom": -0.077, "structure_is_from": "the Materials Project"}, {"formula": "LaGa2", "space_group": "P6/mmm", "share_of_atoms": 0.3, "formation_energy_eV_per_atom": -0.819, "structure_is_from": "the Materials Project"}, {"formula": "LaRh2Ga2", "space_group": "I4/mmm", "share_of_atoms": 0.154, "formation_energy_eV_per_atom": -0.9, "structure_is_from": "OQMD"}, {"formula": "LaRhGa", "space_group": "Pnma", "share_of_atoms": 0.115, "formation_energy_eV_per_atom": -0.883, "structure_is_by_analogy": true}], "energy_above_that_mixture_meV_per_atom": 101}, "notes_on_the_results": {"notes": ["No lower state came from starting with parallel or opposed spins."]}, "run_times": {"relaxation_and_ground_state": ["The learned potential PET-MAD, first guess at the structure, which DFT may not use (10 atoms): 20 s on 4 vCPUs (Intel Xeon).", "r²SCAN single point, 8 runs (10 atoms): from 14 s (196 k-points, light settings) to 31 s (486 k-points) on 4 vCPUs (AMD EPYC), summing to 2.9 min.", "r²SCAN single point, 3 runs (20 atoms, spin-polarised, light settings): from 15 s (100 k-points) to 23 s (128 k-points) on 16 vCPUs (AMD EPYC), summing to 56 s.", "r²SCAN relaxation (10 atoms, 256 k-points, 5 steps): 11 s on 16 vCPUs (AMD EPYC).", "r²SCAN single point with band energies (10 atoms, 256 k-points, bands at 126 k-points): 13 s on 16 vCPUs (AMD EPYC).", "Together these used 34 vCPU-minutes."]}}